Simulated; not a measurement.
{"reaction": "[Mn(SO₄)(H₂O)₅] ⇌ [Mn(SO₄)(OH)(H₂O)₄]⁻ + H⁺", "what": "Loss of a proton from Mn(II) with 1 × sulfate, at a net charge of 0", "ligand": {"name": "sulfate", "as_a_neutral_molecule": "H₂SO₄", "SMILES_without_its_movable_protons,_and_with_its_donors_numbered": "[O-:1]S([O-:2])(=[O:3])=[O:4]"}, "about": "An equilibrium in water at 25 °C and infinite dilution, of the sort that decides what wet etches, cleans and polishes dissolve and keep in solution. A complex here has one central atom, and is given in its lowest form found, with whatever number of bound waters that has. Ions and ligands are crossed to fill series, so many of these species would really precipitate, polymerise or react further, or form too slowly to be seen, and none of that is considered.", "series": ["Loss of a proton from M(II) with 1 × sulfate, at a net charge of 0", "Loss of a proton from Mn(II) with 1 × L, at a net charge of 0", "Loss of a proton from Mn(II) with n × sulfate, at a net charge of +2 − 2n", "Loss of a proton from Mn(II) with 1 × sulfate, at a net charge of q"], "method": {"solvent": "There are two models of the water, both inside a continuum. The fuller one gives each solute 12 explicit outer waters, beyond any that are bound to its centre. The other has no outer waters. The continuum has no hydrogen bonds, and hydrates small or highly charged ions too weakly, so without outer waters a reaction that neutralises charge is often too favourable by many powers of ten.", "structures": "The learned potential OrbMol-v2, with a cheap continuum and corrections from DFT, searched the number of bound waters, the donors, the protons' places, the shape and the conformation. The lowest forms were then relaxed in B3LYP-D4 by PySCF, in C-PCM water with SMD's radii, with def2-SVP on H to F, def2-TZVP on heavier atoms (less the main groups' f functions), and diffuse functions on N, chalcogens and halogens. They were ranked by their free energy in ωB97M-V, the main method, less 8 kJ/mol for each bound water, which is our estimate of its gain from outer waters. The lowest was given outer waters, as were any close second and any likely form with one or two more bound waters, which may last only among outer ones. The lowest of those was then taken, by that method and the potential's vibrations, or by DFT's own where those were in doubt. It's used in every method. The model with no outer waters uses the form from which that cluster was begun, which needn't be its own lowest. Except under its clusters, a species is described below as it is with no outer waters.", "outer_waters": "The learned potential searched about 250 arrangements of the outer waters on that form, and B3LYP-D4 relaxed the whole of the likeliest cluster in which the solute keeps its protons and ligands. Its vibrations are from one-sided differences of DFT's forces, less the potential's estimate of their anharmonic error. A solute X has the chemical potential of X(H₂O)₁₂, less that of (H₂O)₁₂ at a twelfth of the liquid's concentration. One minimum so stands for the liquid's many arrangements. Bound waters may come off as it relaxes, which leaves more than 12 outer ones, and those further ones are subtracted at water's own chemical potential. The solute's conformation isn't searched again among the waters, so it may keep an inner hydrogen bond that they would really open. A free ligand, or an ion with only water's ligands, usually has the mean of two or three independent searches. Any CCSD(T) value with outer waters is ωB97M-V's, plus what CCSD(T) changes in the reaction without them, in which each proton is for this counted as H₃O⁺ less H₂O. There is none if a species has another form among the waters.", "free_energies": "All methods share the terms for nuclear motion: a rigid rotor with B3LYP-D4's unscaled harmonic vibrations, from differences of its forces, with Grimme's free-rotor entropy for modes under about 100 cm⁻¹. Small imaginary wavenumbers, which waters' nearly free turns often give, count as real. The terms include the spin's multiplicity and the symmetry number, which for a complex and its clusters is that of its donors on the nearest ideal polyhedron, halved if it's chiral and its ligand isn't. A linear complex has the whole molecule's, if that is larger. Other forms, conformers and orbital degeneracy aren't counted. Solutes are at 1 mol/L, and water is the pure liquid.", "stand_ins": "So it searched again, with a closed-shell element standing in for the centre, for the forms and outer waters of [Mn(SO₄)(OH)(H₂O)₄]⁻. DFT relaxed both results with the real element, and the second was taken if it was clearly lower or a new form.", "energies": "Final energies are single points by PySCF, in the def2-TZVPD basis with density fitting, in SMD's continuum of water at 25 °C, with SMD18's radii for Br and I and at least 2 Å for each metal. Elements past Kr have def2's scalar-relativistic core potentials, and there is no other relativity, no spin–orbit coupling and no counterpoise correction. The second continuum is C-PCM, with 1.2 times the van der Waals radii (1.32 Å for H, and at least 2.4 Å for metals) and no surface tensions. The values in a vacuum are on the same structures. There most ions with two or more negative charges don't bind their last electrons, which only the basis holds in. Open shells are unrestricted. Several fillings of the centre's open shell were tried where its levels lie close.", "water": "With outer waters, a water molecule's chemical potential is the step from (H₂O)₁₂ to (H₂O)₁₃, by the means of about 16 searches of each. Without them, it's that of one molecule in the continuum, at 55.34 mol/L.", "protons": "With outer waters, the proton's chemical potential is calculated, as the step from (H₂O)₁₂ to H⁺(H₂O)₁₂. Without them it isn't calculated: its hydration free energy is −1112.5 kJ/mol, which Tissandier and colleagues derived from measurements (as given by Kelly, Cramer and Truhlar, J. Phys. Chem. B 111, 408).", "properties": "Charges, spins and Wiberg's bond orders are of ωB97M-V's orbitals in SMD, in intrinsic atomic orbitals that are built on the free atoms' Hartree–Fock orbitals. The frontier levels are that calculation's too, where the lowest empty one is often a diffuse state, and the dipole is about the centre of mass.", "tests": "Of 464 species that were searched again with twice the starts, 13 came out over 14 kJ/mol lower with outer waters, which is 2.5 powers of ten in a constant, and 13 as much higher. The largest fall was 25 kJ/mol. Of 925 searches of outer waters on ions that had several, 1 ended over 25 kJ/mol above their middle one, or the lower of two. Such a stray is left out, but wouldn't be noticed in a complex with a ligand, which nearly always has only one. In 189 reactions with no outer waters, ωB97M-V/def2-QZVPPD was 2.9 kJ/mol from the main method on average (4.2% of their free energies' mean size). In 189 reactions with no outer waters, ωB97M-V by Psi4 was 0.9 kJ/mol from the main method on average (1.3% of their free energies' mean size).", "runs": "The runs below include those on rival forms, whose warnings needn't apply to the forms that are used."}, "results": [{"model": "with 12 outer waters", "equation": "[Mn(SO₄)(H₂O)₅] ⇌ [Mn(SO₄)(OH)(H₂O)₄]⁻ + H⁺", "known_error": "Against 183 pKa values of complexes and oxoacids that were measured, or follow from measured constants, ωB97M-V's values with 12 outer waters were 1.6 powers of ten off on average (26% of their mean size), with a mean error of −0.3. The other methods' average misses were: PBE0-D3(BJ) 2.2, r²SCAN-D4 2.6, CCSD(T) 2.1 (on 81). Between like-charged cases that differ only in the ion or the ligand, the 1548 changes were off by 55% of their measured mean size, and 90% of the 1221 of a power of ten or more had the right sign. Within one oxidation state, the 563 changes were off by 80% of their measured mean size, and 85% of the 362 of a power of ten or more had the right sign. The check of ωB97M-V, whose marks were 2 powers of ten, 50% and 85%, was missed. For the 50 with this case's charges, the mean error was −1.0, with a standard deviation of 2.2. For the 6 with this ion, the mean error was −0.4, with a standard deviation of 2.2. Too few have this ligand to give an error for those.", "scatter": "Independent searches of one solute's outer waters scatter by about 6 kJ/mol, which here is a standard deviation of about 1.4 in the value.", "pKa": {"ωB97M-V": 11.5, "PBE0-D3(BJ)": 10.7, "r²SCAN-D4": 9.6}, "agreement": "The 3 methods agree in sign, and span 1.9, or 17% of ωB97M-V's value. They share the structures and the model of the water, whose errors aren't in that spread."}, {"model": "with no outer waters", "equation": "[Mn(SO₄)(H₂O)₅] ⇌ [Mn(SO₄)(OH)(H₂O)₄]⁻ + H⁺", "known_error": "Against 184 pKa values of complexes and oxoacids that were measured, or follow from measured constants, ωB97M-V's values with no outer waters were 3.7 powers of ten off on average (61% of their mean size), with a mean error of −1.6. The other methods' average misses were: PBE0-D3(BJ) 3.7, r²SCAN-D4 3.6, LC-ωPBE-D3(BJ) 3.8, CCSD(T) 4.3 (on 98). Between like-charged cases that differ only in the ion or the ligand, the 1583 changes were off by 91% of their measured mean size, and 87% of the 1256 of a power of ten or more had the right sign. Within one oxidation state, the 564 changes were off by 118% of their measured mean size, and 85% of the 363 of a power of ten or more had the right sign. The check of ωB97M-V, whose marks were 2 powers of ten, 50% and 85%, was missed. For the 51 with this case's charges, the mean error was −1.4, with a standard deviation of 3.9. For the 6 with this ion, the mean error was −0.8, with a standard deviation of 2.0. Too few have this ligand to give an error for those.", "pKa": {"ωB97M-V": 12.5, "PBE0-D3(BJ)": 14.7, "r²SCAN-D4": 13.1, "LC-ωPBE-D3(BJ)": 15.1}, "agreement": "The 4 methods agree in sign, and span 2.6, or 21% of ωB97M-V's value. They share the structures and the model of the water, whose errors aren't in that spread.", "in_another_continuum": {"ωB97M-V in C-PCM": 11.9}}], "free_energy's_parts_kJ_per_mol": {"ωB97M-V energy in a vacuum": 1292.1, "ωB97M-V SMD solvation": -58.8, "the protons' cited hydration": -1112.5, "B3LYP-D4 nuclear motion, with spin and symmetry": -49.3, "total with no outer waters": 71.5, "ωB97M-V change to the model with outer waters": -5.8, "total with 12 outer waters": 65.7}, "species": [{"species": "[Mn(SO₄)(H₂O)₅]", "spin": "sextet", "spins_tried": ["sextet"], "ωB97M-V_⟨S²⟩": 8.752, "coordination_number": 6, "shape": "octahedral", "opposite_each_other": ["H₂O and H₂O", "H₂O and H₂O", "H₂O and sulfuryl O of SO₄"], "bonds_to_the_centre": [{"donor": "sulfuryl O of SO₄", "B3LYP-D4_lengths_Å": [2.137], "ωB97M-V_bond_orders": [0.2]}, {"donor": "H₂O", "B3LYP-D4_lengths_Å": [2.223, 2.225, 2.227, 2.228, 2.237], "ωB97M-V_bond_orders": [0.15, 0.14, 0.14, 0.15, 0.15]}], "ωB97M-V_charges_e": {"Mn": 1.46, "SO₄": -1.7, "H₂O, on average": 0.05}, "ωB97M-V_spin_on_the_centre": 4.8, "most_positive_proton": {"on": "O", "ωB97M-V_charge_e": 0.434, "B3LYP-D4_bond_length_Å": 0.971}, "ωB97M-V_levels_eV": {"highest filled": -9.227, "lowest empty": 0.468}, "ωB97M-V_dipole_D": 29.14, "ωB97M-V_SMD_solvation_energy_kJ_per_mol": -353.0, "B3LYP-D4_zero_point_energy_kJ_per_mol": 362.1, "symmetry_number": 4, "searched": {"relaxations by the learned potential": 660, "constitutions ranked by DFT": 56, "forms that DFT began to relax": 12}, "other_forms": [{"form": "[Mn(SO₄)(H₂O)₄]", "spin": "sextet", "shape": "octahedral", "donors": {"sulfuryl O of SO₄": 2, "H₂O": 4}, "free_energy_above_it_with_no_outer_waters_kJ_per_mol": {"ωB97M-V": 7.6, "PBE0-D3(BJ)": 10.3, "r²SCAN-D4": 11.4, "LC-ωPBE-D3(BJ)": 5.9}}, {"form": "[Mn(SO₄)(H₂O)₄]", "spin": "sextet", "shape": "trigonal bipyramidal", "donors": {"sulfuryl O of SO₄": 1, "H₂O": 4}, "free_energy_above_it_with_no_outer_waters_kJ_per_mol": {"ωB97M-V": 17.5, "PBE0-D3(BJ)": 13.1, "r²SCAN-D4": 16.8, "LC-ωPBE-D3(BJ)": 11.9}}], "B3LYP-D4_harmonic_wavenumbers_cm⁻¹": "30 48 58 68 80 81 89 95 97 101 108 129 145 180 198 224 232 272 279 291 298 310 332 338 348 361 436 442 475 478 484 523 538 577 590 603 858 889 940 991 1041 1128 1572 1575 1575 1591 1596 3230 3256 3753 3754 3756 3804 3806 3830 3831 3833", "B3LYP-D4_atoms_Å": "Mn 0.000 0.000 0.000; O 0.720 0.261 1.995; S 0.623 -0.752 3.114; O 1.241 -0.200 4.324; O -0.822 -1.046 3.337; O 1.321 -1.991 2.669; O -0.950 2.012 -0.110; O -0.665 -0.433 -2.077; O -1.891 -0.759 0.903; O 0.883 -2.055 0.022; O 1.868 0.894 -0.815; H -1.919 2.040 -0.064; H -0.707 2.595 -0.847; H -1.450 0.045 -2.390; H -0.827 -1.365 -2.295; H -2.233 -1.591 0.542; H -1.654 -0.946 1.853; H 1.692 -2.159 -0.504; H 1.153 -2.185 0.971; H 2.327 1.528 -0.241; H 1.823 1.319 -1.686", "its_clusters_with_outer_waters": [{"hydrogen_bonds_given_to_the_outer_waters": 8, "hydrogen_bonds_taken_from_them": 6, "ωB97M-V_charge_on_them_e": 0.17, "B3LYP-D4_bonds_to_the_centre_Å": {"sulfuryl O of SO₄": [2.159], "H₂O": [2.189, 2.197, 2.226, 2.259, 2.291]}, "ωB97M-V_chemical_potential_less_that_with_no_outer_waters_kJ_per_mol": -18.1}], "the_first_cluster's_B3LYP-D4_atoms_Å": "Mn 0.000 0.000 0.000; O 0.402 0.552 2.048; S 0.338 -0.300 3.276; O 0.832 0.502 4.419; O -1.046 -0.756 3.497; O 1.232 -1.486 3.062; O -1.021 1.864 -0.557; O -0.643 -0.715 -1.966; O -1.826 -0.970 0.825; O 1.211 -1.916 0.336; O 1.946 0.966 -0.619; H -0.955 1.987 -1.529; H -0.632 2.673 -0.131; H -0.598 -0.048 -2.687; H -0.328 -1.584 -2.280; H -2.031 -1.881 0.492; H -1.749 -1.030 1.802; H 2.151 -1.744 0.088; H 1.228 -1.998 1.319; H 2.203 1.694 0.005; H 2.682 0.309 -0.549; O 2.654 -0.424 6.322; H 1.971 -0.073 5.708; H 2.782 -1.342 5.994; O 2.552 -2.921 5.039; H 2.050 -2.467 4.324; H 3.371 -3.219 4.614; O 3.737 -1.000 -0.117; H 3.945 -0.866 0.850; H 4.536 -1.341 -0.545; O 0.082 3.929 0.786; H 1.018 3.653 0.932; H 0.136 4.775 0.317; O 3.894 -0.668 2.528; H 3.014 -1.054 2.732; H 3.780 0.272 2.793; O -2.299 -3.448 -0.201; H -1.522 -3.539 -0.802; H -3.074 -3.450 -0.784; O -0.595 1.647 -3.311; H 0.363 1.893 -3.390; H -1.037 1.988 -4.103; O 4.612 1.425 5.823; H 3.986 0.689 6.049; H 5.455 0.988 5.629; O 2.636 2.954 1.107; H 3.362 3.531 0.827; H 2.882 2.624 2.009; O 3.131 1.859 3.535; H 2.294 1.475 3.879; H 3.742 1.856 4.309; O 2.069 2.068 -3.137; H 2.342 2.993 -3.040; H 2.082 1.698 -2.220; O 0.041 -3.394 -1.648; H 0.565 -3.029 -0.896; H 0.527 -4.168 -1.968"}, {"species": "[Mn(SO₄)(OH)(H₂O)₄]⁻", "spin": "sextet", "spins_tried": ["sextet"], "ωB97M-V_⟨S²⟩": 8.752, "coordination_number": 6, "shape": "distorted octahedral", "opposite_each_other": ["H₂O and H₂O", "H₂O and OH", "H₂O and sulfuryl O of SO₄"], "bonds_to_the_centre": [{"donor": "sulfuryl O of SO₄", "B3LYP-D4_lengths_Å": [2.144], "ωB97M-V_bond_orders": [0.2]}, {"donor": "OH", "B3LYP-D4_lengths_Å": [2.051], "ωB97M-V_bond_orders": [0.29]}, {"donor": "H₂O", "B3LYP-D4_lengths_Å": [2.252, 2.263, 2.271, 2.472], "ωB97M-V_bond_orders": [0.14, 0.14, 0.13, 0.08]}], "ωB97M-V_charges_e": {"Mn": 1.43, "SO₄": -1.7, "H₂O, on average": 0.01, "OH": -0.74}, "ωB97M-V_spin_on_the_centre": 4.79, "most_positive_proton": {"on": "O", "ωB97M-V_charge_e": 0.428, "B3LYP-D4_bond_length_Å": 0.971}, "ωB97M-V_levels_eV": {"highest filled": -8.72, "lowest empty": 0.602}, "ωB97M-V_dipole_D": 19.36, "ωB97M-V_SMD_solvation_energy_kJ_per_mol": -411.8, "B3LYP-D4_zero_point_energy_kJ_per_mol": 330.9, "symmetry_number": 1, "searched": {"relaxations by the learned potential": 440, "constitutions ranked by DFT": 40, "forms that DFT began to relax": 18}, "other_forms": [{"form": "[Mn(SO₄)(OH)(H₂O)₃]⁻", "spin": "sextet", "shape": "trigonal bipyramidal", "donors": {"sulfuryl O of SO₄": 1, "OH": 1, "H₂O": 3}, "free_energy_above_it_with_no_outer_waters_kJ_per_mol": {"ωB97M-V": -7.4, "PBE0-D3(BJ)": -9.0, "r²SCAN-D4": -5.3, "LC-ωPBE-D3(BJ)": -12.1}}, {"form": "[Mn(SO₄)(OH)(H₂O)₂]⁻", "spin": "sextet", "shape": "tetrahedral", "donors": {"sulfuryl O of SO₄": 1, "H₂O": 2, "OH": 1}, "free_energy_above_it_with_no_outer_waters_kJ_per_mol": {"ωB97M-V": 1.4, "PBE0-D3(BJ)": -5.8, "r²SCAN-D4": 2.0, "LC-ωPBE-D3(BJ)": -10.3}}], "B3LYP-D4_harmonic_wavenumbers_cm⁻¹": "31 43 56 68 78 91 102 115 118 130 141 184 190 196 215 240 255 263 283 326 338 346 362 415 435 439 453 459 512 515 526 577 587 602 787 862 892 941 992 1039 1124 1572 1581 1593 1596 3249 3271 3295 3756 3808 3809 3809 3822 3833", "B3LYP-D4_atoms_Å": "Mn 0.000 0.000 0.000; O 0.804 0.398 -1.947; S 2.268 0.416 -2.322; O 2.841 -0.922 -1.997; O 2.401 0.712 -3.753; O 2.940 1.459 -1.495; O -1.332 -1.653 -0.809; O -0.612 -0.431 2.356; O 1.542 1.452 0.798; O -1.601 1.177 0.506; O 1.503 -1.665 0.206; H -2.228 -1.670 -0.437; H -0.990 -2.553 -0.690; H -1.073 -1.276 2.470; H -1.284 0.186 1.965; H 2.181 1.549 0.042; H 2.066 1.133 1.549; H -2.427 0.994 0.039; H 2.116 -1.518 -0.565; H 2.060 -1.617 0.998", "forms_compared_with_outer_waters": {"about": "Each is from its own search, and as DFT left it. Their free energies are by ωB97M-V and the learned potential's vibrations, and are unsure by about 10 kJ/mol. ", "forms": [{"form": "[Mn(SO₄)(OH)(H₂O)₄]⁻", "spin": "sextet", "shape": "octahedral", "donors": {"sulfuryl O of SO₄": 1, "H₂O": 4, "OH": 1}, "free_energy_kJ_per_mol": 0}, {"form": "[Mn(SO₄)(OH)(H₂O)₃]⁻", "spin": "sextet", "shape": "trigonal bipyramidal", "donors": {"sulfuryl O of SO₄": 1, "OH": 1, "H₂O": 3}, "free_energy_kJ_per_mol": 5}]}, "its_clusters_with_outer_waters": [{"hydrogen_bonds_given_to_the_outer_waters": 7, "hydrogen_bonds_taken_from_them": 9, "ωB97M-V_charge_on_them_e": -0.26, "B3LYP-D4_bonds_to_the_centre_Å": {"sulfuryl O of SO₄": [2.213], "OH": [2.087], "H₂O": [2.243, 2.28, 2.28, 2.308]}, "ωB97M-V_chemical_potential_less_that_with_no_outer_waters_kJ_per_mol": -30.9}], "the_first_cluster's_B3LYP-D4_atoms_Å": "Mn 0.000 0.000 0.000; O 0.210 0.372 -2.172; S 1.484 0.299 -2.939; O 2.010 -1.100 -2.840; O 1.246 0.646 -4.354; O 2.464 1.242 -2.338; O -1.454 -1.660 -0.573; O -0.077 -0.706 2.128; O 1.707 1.478 0.314; O -1.531 1.394 0.263; O 1.711 -1.542 -0.143; H -2.330 -1.215 -0.678; H -1.533 -2.278 0.189; H -0.450 -1.615 2.137; H -0.734 -0.122 2.579; H 2.038 1.594 -0.607; H 2.451 1.020 0.761; H -1.427 2.182 -0.297; H 1.965 -1.532 -1.095; H 2.503 -1.194 0.336; O 4.601 -1.504 -3.615; H 3.655 -1.475 -3.334; H 4.814 -2.444 -3.718; O 3.676 0.113 -5.841; H 4.123 -0.473 -5.197; H 2.829 0.333 -5.405; O -1.037 -3.279 1.595; H -0.357 -3.771 1.064; H -1.586 -3.946 2.033; O -1.791 1.308 2.861; H -1.762 1.461 1.863; H -2.711 1.078 3.060; O 3.834 -0.237 0.942; H 4.453 -0.495 1.640; H 4.372 -0.083 0.120; O -3.485 0.123 -0.800; H -4.282 0.141 -0.252; H -2.774 0.688 -0.314; O 0.919 -4.180 -0.075; H 1.350 -3.302 0.043; H 0.531 -4.077 -0.970; O 4.932 0.342 -1.467; H 5.072 -0.402 -2.087; H 4.084 0.728 -1.787; O -0.092 -3.085 -2.555; H 0.644 -2.472 -2.751; H -0.663 -2.570 -1.943; O 0.228 3.326 -4.409; H -0.303 3.351 -3.583; H 0.582 2.414 -4.445; O -3.235 1.596 -3.078; H -3.455 1.039 -2.289; H -4.076 1.987 -3.358; O -1.375 3.336 -2.062; H -2.098 2.765 -2.426; H -1.783 4.205 -1.931"}], "run_times": ["a search by a learned potential (OrbMol-v2, with a cheap continuum), with single points by B3LYP-D4 in C-PCM water in PySCF (21 atoms): 211 s on 16 vCPUs (Intel Xeon).", "relaxation of the likeliest forms by B3LYP-D4 in C-PCM water, in PySCF, 4 runs (20 to 21 atoms): 149 to 790 s each on 16 vCPUs (AMD EPYC, Intel Xeon).", "a search by a learned potential (OrbMol-v2, with a cheap continuum), with single points and forces by B3LYP-D4 in C-PCM water in PySCF, 3 runs (20 to 21 atoms): 442 to 494 s each on 16 vCPUs (AMD EPYC, Intel Xeon).", "relaxation of the likeliest forms by B3LYP-D4 in C-PCM water, in PySCF (18 atoms): 332 s on 8 vCPUs (Intel Xeon).", "a search by a learned potential (OrbMol-v2, with a cheap continuum), with single points by B3LYP-D4 in C-PCM water in PySCF (3 atoms): 18 s on 8 vCPUs (AMD EPYC).", "relaxation of the likeliest forms by B3LYP-D4 in C-PCM water, in PySCF (3 atoms): 17 s on 4 vCPUs (AMD EPYC).", "vibrations by B3LYP-D4 in C-PCM water, in PySCF (3 atoms): 5 s on 4 vCPUs (AMD EPYC).", "def2-TZVPD single points in PySCF, in four functionals in SMD water, and in ωB97M-V also in C-PCM and a vacuum, 13 runs (3 to 21 atoms): 11 to 1,088 s each on 4 vCPUs (AMD EPYC).", "vibrations by B3LYP-D4 in C-PCM water, in PySCF, 6 runs (14 to 21 atoms): 211 to 738 s each on 16 vCPUs (AMD EPYC, Intel Xeon).", "a search of outer waters by a learned potential (OrbMol-v2, with a cheap continuum), 3 runs (53 to 57 atoms): 692 to 1,104 s each on 32 vCPUs (AMD EPYC, Intel Xeon).", "relaxation with outer waters by B3LYP-D4 in C-PCM water, in PySCF, 5 runs (53 to 57 atoms): 728 to 1,793 s each on 32 vCPUs (AMD EPYC, Intel Xeon).", "vibrations with outer waters by B3LYP-D4 in C-PCM water, in PySCF, 8 runs (56 to 57 atoms): 1,839 to 2,542 s each on 32 vCPUs (AMD EPYC, Intel Xeon).", "def2-TZVPD single points in PySCF, in three functionals in SMD water, 3 runs (53 to 57 atoms): 939 to 1,114 s each on 32 vCPUs (AMD EPYC).", "a search by a learned potential (OrbMol-v2, with a cheap continuum and a closed-shell stand-in for the centre), with single points and forces by B3LYP-D4 in C-PCM water in PySCF (20 atoms): 466 s on 16 vCPUs (AMD EPYC).", "a search of outer waters by a learned potential (OrbMol-v2, with a cheap continuum), with a closed-shell stand-in for the centre, 2 runs (53 to 56 atoms): 1,163 to 1,402 s each on 32 vCPUs (AMD EPYC)."]}